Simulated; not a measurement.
{"material": "amorphous Zr₆₀La₂₁Ta₁₉ oxide", "family": "amorphous high-κ oxides", "design": {"base": "Zr", "second": "La", "second_percent": 21, "third": "Ta", "third_percent": 19, "fourth": null, "fourth_percent": 0, "nitrogen": 0}, "nominal_atomic_percent": {"La": 7.02, "O": 66.56, "Ta": 6.35, "Zr": 20.07}, "method": "The learned potential PET-MAD-S 1.6 cooled 6 melts of about 101 atoms (starting temperature 3700 to 4200 K) at 82 to 91 K/ps, with its pressure corrected to DFT's, to 45% of their starting temperature, and then to 300 K in a few ps. r²SCAN+rVV10 then relaxed each glass's atoms and volume at 0 K. Springs kept the hot anions from pairing. So fast a quench leaves more disorder than a real glass has, and the composition may really crystallise or unmix. VASP then calculated the cells in r²SCAN+rVV10 at one k-point, without spin. A cell counts as relaxed if no force is over 0.15 eV/Å. A learned potential proposes how the ions follow a strain or a field, and directions in which it slides are pinned. That can leave one cell's modulus a fifth too high. The moduli are Voigt's averages, an upper bound. Neighbours are counted within 1.32 times the cation's usual distance to its three nearest anions, and their means are over the cations. The mean bond length averages each kind of bond's median. The formation energy is from the elements' crystals and molecules, whose runs had their own cutoff and k-meshes, with no correction. The electrons' responses are plain r²SCAN's. The spectrum is of independent electrons on a finer mesh, with the empty bands raised by HSE06's shift. Tauc's line is fitted where α is 30,000 to 200,000 per cm, and no gap is given where it ends well below the cells' lowest transitions. The index is at 633 nm, from ε∞ in a finite field, with that spectrum's dispersion.", "check_against_measurements": {"summary": "Against measurements on dense films and bulk glasses of oxides and oxynitrides, this method's mean error, and its root-mean-square error in a change, were: density 1% low and 5% (45 cases); Young's modulus 18% low and 21% (29 cases); index 1% high and 3% (34 cases); dielectric constant κ 3% low and 37% (76 cases); Tauc gap 13% low and 23% (31 cases, and 1 with no value). Over amorphous materials of all sorts, they were 1% high and 2% for 50 bond lengths, and 1% high and 13% for 53 coordination numbers. No formation energy or thermal conductivity was compared.", "properties": {"density": {"bar": "met", "least_change_taken_as_resolved": "12%"}, "Young's modulus": {"bar": "missed, with an error in a change of 21% (23% among films), against a bar of 11% and 64% for predicting no change", "least_change_taken_as_resolved": "26%"}, "refractive index": {"bar": "missed, with an error in a change of 4.1% among films, against a bar of 3.5% and 19% for predicting no change", "least_change_taken_as_resolved": "7%"}, "dielectric constant κ": {"bar": "missed, with an error in a change of 37% (45% among films), against a bar of 15% and 90% for predicting no change", "least_change_taken_as_resolved": "57%"}, "Tauc gap": {"bar": "missed, with an error in a change of 23%, against a bar of 9% and 39% for predicting no change", "least_change_taken_as_resolved": "26%"}, "mean bond length": {"bar": "missed, with an error in a change of 2.7% among films, against a bar of 2% and 22% for predicting no change", "least_change_taken_as_resolved": "4%"}, "mean coordination number": {"bar": "missed, with an error in a change of 13% (15% among films), against a bar of 10% and 69% for predicting no change", "least_change_taken_as_resolved": "17%"}}}, "known_limit": "In the comparison with measurements, five of nine films with much La or Zr had a calculated κ of 1.6 to 1.8 times the measured one, though two of LaLuO₃ had a third too little. So a rise in κ that comes from adding either may not be real.", "density_g_per_cm3": {"mean": 6.197, "standard_error": 0.066, "cells": 6}, "youngs_modulus_gpa": {"mean": 116.307, "standard_error": 3.363, "cells": 6}, "refractive_index": {"mean": 2.135, "standard_error": 0.013, "cells": 4}, "static_dielectric_constant": {"mean": 21.914, "standard_error": 0.624, "cells": 4}, "tauc_gap_ev": {"mean": 5.065, "standard_error": 0.048, "cells": 4}, "mean_coordination": {"mean": 6.522, "standard_error": 0.064, "cells": 6}, "mean_bond_length_angstrom": {"mean": 2.2, "standard_error": 0.006, "cells": 6}, "formation_energy_ev_per_atom": {"mean": -3.571, "standard_error": 0.005, "cells": 6}, "reuss_lower_bound_on_youngs_modulus_gpa": 107.906, "neighbours": {"La": {"O": {"number": 7.744, "median_distance_angstrom": 2.515}}, "O": {"La": {"number": 0.824, "median_distance_angstrom": 2.515}, "Ta": {"number": 0.569, "median_distance_angstrom": 1.987}, "Zr": {"number": 1.884, "median_distance_angstrom": 2.126}}, "Ta": {"O": {"number": 5.897, "median_distance_angstrom": 1.987}}, "Zr": {"O": {"number": 6.289, "median_distance_angstrom": 2.126}}}, "spectrum": {"note": "Near and below the gap it includes the defect states that so fast a quench leaves.", "photon_energy_ev": [4.1, 4.6, 5.1, 5.6, 6.1, 6.6, 7.1, 7.6, 8.1], "epsilon_2": [0.0, 0.0, 0.047, 0.622, 2.108, 3.992, 5.291, 5.658, 5.472]}, "notes_on_the_results": {"remarks": ["HSE06's highest filled and lowest empty levels at Γ, which may be a defect's, lie 4.91, 4.79, 4.89, 5.17 eV apart in the cells. It puts the six levels on each side of the gap 1.09 eV further apart, on average, than r²SCAN does.", "Tauc's line is fitted to the cells' mean r²SCAN spectrum of independent electrons, raised by that much, where α is 30,000 to 200,000 cm⁻¹. α first reaches 10,000 cm⁻¹ at 5.25 eV and 100,000 cm⁻¹ at 5.75 eV.", "The cells' own indices are 2.164, 2.126, 2.147, 2.103, and those cells' mean density is 6.199 g/cm³."]}, "run_times": ["melt and quench on the learned potential PET-MAD-S 1.6 (with VASP's single points, to correct its pressure), 6 runs (96 to 104 atoms): 5,587 to 6,894 s each on 4 vCPUs (AMD EPYC).", "r²SCAN+rVV10 relaxation in VASP, 6 runs (96 to 104 atoms): 626 to 1,933 s each on 16 vCPUs (AMD EPYC, Intel Xeon).", "r²SCAN response to a field in VASP, 4 runs (96 to 104 atoms): 2,061 to 3,546 s each on 16 vCPUs (AMD EPYC, Intel Xeon).", "r²SCAN+rVV10 force constants in VASP, 4 runs (96 to 104 atoms): 704 to 925 s each on 16 vCPUs (AMD EPYC).", "r²SCAN+rVV10 elastic constants in VASP, 6 runs (96 to 104 atoms): 817 to 2,073 s each on 16 vCPUs (AMD EPYC, Intel Xeon).", "HSE06 levels in VASP, 4 runs (96 to 104 atoms): 219 to 575 s each on 16 vCPUs (AMD EPYC, Intel Xeon).", "r²SCAN optical spectrum in VASP, 4 runs (96 to 104 atoms): 661 to 1,776 s each on 16 vCPUs (AMD EPYC, Intel Xeon)."]}